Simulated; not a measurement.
{"material": "amorphous SiZrO₄ on InGaSb₂", "family": "amorphous insulators on silicon, germanium and other cubic channels", "design": {"channel": "InGaSb2", "host": "Si", "guest": "Zr", "share": 0.5, "nitrogen": 0}, "what": "one cell of amorphous SiZrO₄", "formula": "Zr18O72Si18", "method": "Quenched from the melt with the learned potential PET-MAD, which also gave the vibrations, and relaxed with its cell in r²SCAN (our DFT code). The gap with vibrations is from one snapshot, so its difference from the gap at rest is noisy. A gap is at Γ. It passes over one filled level for every 20 anions, and up to as many empty ones that are spread over fewer than ten atoms. The optical permittivity is from r²SCAN in VASP.", "check_against_measurements": {"summary": "This method failed its check, against internal photoemission from one group on 12 channels and photoemission from seven groups on silicon. Between channels, a change in the insulator's conduction edge over the channel's valence edge was 0.68 eV off (root mean square), where 0.5 was allowed and predicting no change gives 0.70. A change of insulator was 0.69 eV off for electrons, against 0.64, and 0.87 for holes, against 0.92. Without silica, both were about twice as far off as predicting no change. Against internal photoemission, the conduction edges of insulators other than silica lay 0.5 eV too low on silicon, on average, and 0.5 eV too high on germanium. Barriers for holes were 0.7 eV too high on average, and Al₂O₃'s and HfO₂'s on silicon 0.9 to 2.3 eV too high. Nine of the alloy channels weren't compared, SiGe among them. The channel's gap, which the barrier for electrons subtracts, is unchecked, as are the density, the permittivity and the bonds.", "properties": {}}, "caveats": ["By our own rule, a cell is partly crystallised if its cations' strongest Bragg peak is over half a perfect crystal's. Glassy ones have 0.15 to 0.4 of it, and some lie between.", "The hybrid's gaps of these glasses can miss those of real films by about 2 eV either way. Silica's is 9.9 eV against a measured 8.9 (Afanas'ev and Stesmans, 2000)."], "quench_ps": 13.8, "partly_crystallised": false, "density_g_cm3": 3.313, "optical_permittivity_zz": 2.916, "gap_ev": {"r2scan": 4.666, "hse06": 5.785, "dielectric_dependent_pbe0": 7.476, "dielectric_dependent_pbe0_with_vibrations": 7.148}, "cations": {"Si": {"anions_around": 4.0, "median_bond_angstrom": 1.624}, "Zr": {"anions_around": 5.833, "median_bond_angstrom": 2.101}}, "largest_force_left_ev_angstrom": 0.033, "structure_from_learned_potential": {"lattice_angstrom": [[11.882, 0.0, 0.0], [0.0, 11.882, 0.0], [0.0, 0.0, 11.882]], "sites_fractional": [["O", 0.0223, 0.146, 0.8295], ["Si", 0.86, 0.1458, 0.5377], ["O", 0.0118, 0.4676, 0.8748], ["O", 0.2195, 0.9614, 0.813], ["Zr", 0.2977, 0.1696, 0.1432], ["Si", 0.8171, 0.5429, 0.3618], ["O", 0.638, 0.0878, 0.0781], ["O", 0.3209, 0.053, 0.2546], ["Si", 0.5485, 0.037, 0.7635], ["O", 0.5194, 0.8661, 0.3688], ["O", 0.8262, 0.0176, 0.2964], ["O", 0.2861, 0.7336, 0.9953], ["Zr", 0.1452, 0.0717, 0.9092], ["O", 0.0114, 0.3358, 0.0642], ["O", 0.7392, 0.1073, 0.4903], ["O", 0.9969, 0.7841, 0.1811], ["Si", 0.005, 0.7841, 0.5734], ["Si", 0.6692, 0.3904, 0.2304], ["O", 0.0508, 0.9263, 0.9654], ["O", 0.5865, 0.4021, 0.8051], ["O", 0.044, 0.4384, 0.254], ["O", 0.2432, 0.9237, 0.5581], ["O", 0.0234, 0.9902, 0.2712], ["O", 0.4257, 0.5102, 0.6833], ["O", 0.5162, 0.0452, 0.898], ["Si", 0.8923, 0.1202, 0.7881], ["Zr", 0.8833, 0.6218, 0.7624], ["O", 0.566, 0.0668, 0.2858], ["O", 0.1572, 0.5087, 0.7086], ["O", 0.5918, 0.4106, 0.3393], ["O", 0.4855, 0.6224, 0.4065], ["O", 0.4447, 0.9712, 0.7032], ["O", 0.6595, 0.8892, 0.965], ["Zr", 0.287, 0.5799, 0.624], ["Zr", 0.501, 0.3092, 0.6865], ["Zr", 0.4147, 0.9139, 0.2477], ["O", 0.8726, 0.4763, 0.4669], ["O", 0.3775, 0.5014, 0.1998], ["O", 0.7272, 0.5663, 0.81], ["O", 0.9528, 0.8444, 0.4633], ["Zr", 0.5647, 0.4827, 0.4842], ["O", 0.0198, 0.8689, 0.6788], ["Si", 0.6741, 0.8456, 0.8341], ["O", 0.6889, 0.4067, 0.5895], ["O", 0.2227, 0.5459, 0.9147], ["O", 0.6569, 0.9553, 0.7553], ["O", 0.7339, 0.8221, 0.332], ["O", 0.9615, 0.5548, 0.0661], ["Zr", 0.5652, 0.5946, 0.7609], ["Si", 0.9426, 0.0955, 0.3117], ["O", 0.4799, 0.9387, 0.0953], ["Zr", 0.615, 0.7456, 0.4552], ["Zr", 0.314, 0.8781, 0.7064], ["Si", 0.309, 0.2864, 0.8879], ["O", 0.7974, 0.7873, 0.8089], ["O", 0.8716, 0.4502, 0.6944], ["Zr", 0.8963, 0.8432, 0.3117], ["Zr", 0.3425, 0.6119, 0.3261], ["O", 0.1836, 0.2769, 0.1979], ["Si", 0.2818, 0.7385, 0.1289], ["O", 0.9234, 0.6819, 0.6132], ["O", 0.2861, 0.1678, 0.953], ["Zr", 0.6732, 0.985, 0.3955], ["Zr", 0.4592, 0.4716, 0.0644], ["O", 0.8609, 0.0064, 0.8544], ["O", 0.7887, 0.4552, 0.2586], ["O", 0.8688, 0.2796, 0.5556], ["Zr", 0.0297, 0.5997, 0.2047], ["Si", 0.5847, 0.1587, 0.1838], ["O", 0.5763, 0.7535, 0.8094], ["O", 0.1853, 0.3395, 0.8637], ["Si", 0.8256, 0.4047, 0.5717], ["O", 0.8101, 0.2274, 0.8061], ["O", 0.2436, 0.8666, 0.1553], ["O", 0.4419, 0.5871, 0.9289], ["Zr", 0.7546, 0.3842, 0.816], ["Si", 0.3179, 0.6426, 0.9003], ["O", 0.1973, 0.6479, 0.19], ["Si", 0.245, 0.8034, 0.4957], ["Si", 0.5742, 0.9881, 0.0092], ["Si", 0.0525, 0.3141, 0.1953], ["O", 0.3632, 0.2692, 0.7667], ["O", 0.3387, 0.741, 0.5782], ["O", 0.1284, 0.7343, 0.5322], ["O", 0.9564, 0.1179, 0.4439], ["Si", 0.9509, 0.4377, 0.9969], ["O", 0.2715, 0.5439, 0.4623], ["O", 0.9046, 0.6406, 0.318], ["Zr", 0.9546, 0.8667, 0.8318], ["O", 0.7051, 0.6006, 0.4098], ["O", 0.4012, 0.7319, 0.1931], ["O", 0.3794, 0.3562, 0.9793], ["O", 0.8951, 0.0886, 0.6549], ["Si", 0.1439, 0.466, 0.836], ["O", 0.9897, 0.7016, 0.8547], ["O", 0.5973, 0.633, 0.5997], ["O", 0.3126, 0.7048, 0.7797], ["O", 0.9721, 0.2105, 0.2434], ["O", 0.2819, 0.7858, 0.3679], ["O", 0.6124, 0.4431, 0.1173], ["O", 0.4636, 0.2153, 0.1525], ["Zr", 0.091, 0.9256, 0.1301], ["O", 0.6634, 0.8814, 0.5296], ["O", 0.4724, 0.3525, 0.5316], ["O", 0.1533, 0.0758, 0.0833], ["O", 0.8228, 0.4119, 0.964], ["O", 0.6793, 0.2548, 0.2134], ["O", 0.5686, 0.1577, 0.706]]}, "structure_after_r2scan": {"lattice_angstrom": [[12.154, -0.052, 0.193], [-0.052, 11.581, 0.171], [0.193, 0.171, 11.754]], "sites_fractional": [["O", 0.0135, 0.1313, 0.813], ["Si", 0.8473, 0.1451, 0.541], ["O", 0.0229, 0.4568, 0.8719], ["O", 0.2038, 0.9505, 0.8084], ["Zr", 0.294, 0.1824, 0.1277], ["Si", 0.8139, 0.5497, 0.3637], ["O", 0.6323, 0.1045, 0.0664], ["O", 0.3237, 0.0618, 0.2379], ["Si", 0.5447, 0.0174, 0.7585], ["O", 0.5176, 0.8742, 0.3661], ["O", 0.828, 0.028, 0.2919], ["O", 0.2936, 0.7107, 0.9914], ["Zr", 0.1415, 0.0786, 0.8985], ["O", 0.0238, 0.3398, 0.0693], ["O", 0.7327, 0.1226, 0.4811], ["O", 0.0014, 0.7927, 0.1817], ["Si", 0.9853, 0.8054, 0.5618], ["Si", 0.6746, 0.4025, 0.2278], ["O", 0.0501, 0.9353, 0.9709], ["O", 0.5937, 0.3912, 0.8199], ["O", 0.0461, 0.445, 0.2617], ["O", 0.2545, 0.9294, 0.5571], ["O", 0.0239, 0.9922, 0.2808], ["O", 0.4534, 0.5022, 0.6631], ["O", 0.519, 0.0382, 0.8938], ["Si", 0.8808, 0.113, 0.7916], ["Zr", 0.8815, 0.6279, 0.7616], ["O", 0.5603, 0.0827, 0.2793], ["O", 0.1744, 0.4766, 0.6996], ["O", 0.5937, 0.4213, 0.3363], ["O", 0.4795, 0.6293, 0.4222], ["O", 0.4428, 0.9415, 0.7123], ["O", 0.6681, 0.8939, 0.972], ["Zr", 0.3021, 0.5541, 0.6187], ["Zr", 0.5212, 0.3042, 0.6833], ["Zr", 0.4132, 0.916, 0.2484], ["O", 0.863, 0.4805, 0.4715], ["O", 0.3871, 0.4981, 0.2052], ["O", 0.7285, 0.5653, 0.8157], ["O", 0.9017, 0.8618, 0.472], ["Zr", 0.566, 0.4865, 0.4882], ["O", 0.0117, 0.8805, 0.6714], ["Si", 0.6818, 0.8413, 0.844], ["O", 0.6837, 0.4062, 0.5984], ["O", 0.2296, 0.5205, 0.9047], ["O", 0.6567, 0.9438, 0.7523], ["O", 0.7262, 0.833, 0.324], ["O", 0.984, 0.5643, 0.0635], ["Zr", 0.571, 0.5906, 0.7679], ["Si", 0.9431, 0.0986, 0.3189], ["O", 0.4877, 0.9388, 0.0983], ["Zr", 0.6134, 0.7549, 0.4561], ["Zr", 0.3032, 0.8634, 0.7086], ["Si", 0.3116, 0.2735, 0.8882], ["O", 0.8039, 0.7863, 0.8134], ["O", 0.8654, 0.4509, 0.7019], ["Zr", 0.8873, 0.8475, 0.3096], ["Zr", 0.3483, 0.6125, 0.3265], ["O", 0.1868, 0.281, 0.2055], ["Si", 0.2854, 0.7374, 0.1234], ["O", 0.9292, 0.6841, 0.6089], ["O", 0.3007, 0.1412, 0.9372], ["Zr", 0.669, 0.9998, 0.3862], ["Zr", 0.4634, 0.4345, 0.0778], ["O", 0.8527, 0.9979, 0.8674], ["O", 0.7919, 0.4653, 0.2571], ["O", 0.8637, 0.2796, 0.5664], ["Zr", 0.0349, 0.6096, 0.2084], ["Si", 0.5863, 0.176, 0.1759], ["O", 0.5868, 0.7431, 0.8344], ["O", 0.1823, 0.3048, 0.8598], ["Si", 0.8188, 0.4059, 0.5814], ["O", 0.8075, 0.2252, 0.8199], ["O", 0.2455, 0.8694, 0.1367], ["O", 0.4443, 0.5516, 0.932], ["Zr", 0.7563, 0.385, 0.8402], ["Si", 0.3293, 0.6152, 0.9004], ["O", 0.2021, 0.649, 0.1977], ["Si", 0.2265, 0.8147, 0.4885], ["Si", 0.5785, 0.9918, 0.0081], ["Si", 0.0592, 0.3204, 0.2023], ["O", 0.381, 0.2929, 0.7742], ["O", 0.271, 0.7242, 0.5882], ["O", 0.0957, 0.7857, 0.4798], ["O", 0.9488, 0.1148, 0.4533], ["Si", 0.9647, 0.4434, 0.0005], ["O", 0.2733, 0.5311, 0.4582], ["O", 0.9024, 0.6502, 0.32], ["Zr", 0.9621, 0.8716, 0.8347], ["O", 0.7015, 0.6062, 0.4093], ["O", 0.3996, 0.736, 0.1898], ["O", 0.3423, 0.3369, 0.0035], ["O", 0.8638, 0.0784, 0.6604], ["Si", 0.1501, 0.4403, 0.8306], ["O", 0.9924, 0.7025, 0.8498], ["O", 0.6065, 0.6472, 0.6064], ["O", 0.3415, 0.6806, 0.7767], ["O", 0.976, 0.2181, 0.2527], ["O", 0.2915, 0.7935, 0.3697], ["O", 0.6205, 0.454, 0.1119], ["O", 0.4749, 0.2497, 0.1424], ["Zr", 0.0967, 0.9366, 0.1339], ["O", 0.6522, 0.898, 0.5244], ["O", 0.485, 0.3403, 0.5272], ["O", 0.147, 0.0957, 0.0757], ["O", 0.8369, 0.4218, 0.9785], ["O", 0.6856, 0.2641, 0.2084], ["O", 0.5585, 0.1396, 0.6916]]}, "run_times": ["r²SCAN and HSE06 on the channel's crystal in our DFT code (8 atoms): 296 s on 16 vCPUs (Intel Xeon).", "melt, quench and vibrations of the glass with PET-MAD, 6 runs (108 atoms): 3,154 to 3,234 s each on 4 vCPUs (AMD EPYC).", "r²SCAN relaxation of the glass in our DFT code, 6 runs (108 atoms): 109 to 678 s each on 16 vCPUs (AMD EPYC, Intel Xeon).", "levels of the glass in our DFT code, once with HSE06 and twice with dielectric-dependent PBE0, 6 runs (108 atoms): 219 to 726 s each on 16 vCPUs (AMD EPYC, Intel Xeon).", "melt and quench of the insulator on the channel with PET-MAD, 10 runs (274 atoms): 768 to 1,519 s each on 16 vCPUs (AMD EPYC, Intel Xeon).", "r²SCAN relaxation of the stack in our DFT code, 10 runs (274 atoms): 313 to 685 s each on 16 vCPUs (AMD EPYC, Intel Xeon)."]}